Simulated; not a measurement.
{"formula": "Ba2NH", "space_group": "R-3m", "property": "Bader charges", "method": {"name": "r²SCAN, with Bader's analysis of the density", "program": "our DFT code", "known_error": "In our tests on over 100 crystals, our DFT code's and VASP's mean charges of an element differed by 0.01 e in the median, and by about 0.3 e at most, in perchlorates, where our DFT code's match a calculation with all the electrons."}, "notes": ["A Bader charge is not an oxidation state: in a salt it's usually smaller, and in an alloy it also counts how the atoms share the space.", "Our own script averages the atoms' charges, and gives any maximum of the density on a bond between two like atoms of a non-metal or metalloid to those atoms.", "The remaining notes are on the crystal's structure and ground state.", "A real form can lie above another if it is made at high pressure or temperature. DFT can also misrank two forms, as r²SCAN puts rutile above anatase, and hcp Co above bcc.", "The gap in r²SCAN is typically 20 to 30% too narrow, by our tests."], "values": {"mean_charges_e": {"Ba": 1.31, "N": -1.84, "H": -0.78}, "mean_basin_volumes_Å3": {"Ba": 29.0, "N": 20.6, "H": 17.4}}, "structure": {"cell": {"a": 4.008, "c": 20.714}, "sites": [["Ba", "6c", 0, 0, 0.2609], ["N", "3a", 0, 0, 0], ["H", "3b", 0, 0, 0.5]], "relaxed_in": "r²SCAN", "starting_structure": "a measured one from the Crystallography Open Database"}, "ground_state": {"method": "r²SCAN", "program": "our DFT code", "energy_above_hull_meV_per_atom": 13, "magnetic_order": "none"}, "notes_on_the_results": {"notes": ["The remaining notes are on the crystal's structure and ground state.", "The crystal lies 13 meV per atom above another structure of this formula, one from OQMD in space group P-3m1."]}, "run_times": {"this_property": ["Our DFT code, r²SCAN single point with Bader charges (4 atoms, 400 k-points): 5 s on 4 vCPUs (AMD EPYC)."]}}